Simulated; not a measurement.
{"material": "amorphous Sc₀.₉Hf₀.₁O₁.₅₅ on InP", "family": "amorphous insulators on silicon, germanium and other cubic channels", "design": {"channel": "InP", "host": "Sc", "guest": "Hf", "share": 0.1, "nitrogen": 0}, "what": "one cell of amorphous Sc₀.₉Hf₀.₁O₁.₅₅", "formula": "Hf4Sc36O62", "method": "Quenched from the melt with the learned potential PET-MAD, which also gave the vibrations, and relaxed with its cell in r²SCAN (our DFT code). The gap with vibrations is from one snapshot, so its difference from the gap at rest is noisy. A gap is at Γ. It passes over one filled level for every 20 anions, and up to as many empty ones that are spread over fewer than ten atoms. Our DFT code is version 0.2.0, and VASP is version 6.6.1, in our patched build r10. PET-MAD gives forces in two ways, as the gradient of its energy and by a quicker direct prediction, which needn't agree with it. This cell was quenched with the gradient, and the glasses in the method's own check against measurements with the direct forces. The optical permittivity is from r²SCAN in VASP.", "check_against_measurements": {"summary": "This method failed its check, against internal photoemission from one group on 12 channels and photoemission from seven groups on silicon. Between channels, a change in the insulator's conduction edge over the channel's valence edge was 0.68 eV off (root mean square), where 0.5 was allowed and predicting no change gives 0.70. A change of insulator was 0.69 eV off for electrons, against 0.64, and 0.87 for holes, against 0.92. Without silica, both were about twice as far off as predicting no change. Against internal photoemission, the conduction edges of insulators other than silica lay 0.5 eV too low on silicon, on average, and 0.5 eV too high on germanium. Barriers for holes were 0.7 eV too high on average, and Al₂O₃'s and HfO₂'s on silicon 0.9 to 2.3 eV too high. Nine of the alloy channels weren't compared, SiGe among them. The channel's gap, which the barrier for electrons subtracts, is unchecked, as are the density, the permittivity and the bonds.", "properties": {}}, "caveats": ["By our own rule, a cell is partly crystallised if its cations' strongest Bragg peak is over half a perfect crystal's. Glassy ones have 0.15 to 0.4 of it, and some lie between.", "The hybrid's gaps of these glasses can miss those of real films by about 2 eV either way. Silica's is 9.9 eV against a measured 8.9 (Afanas'ev and Stesmans, 2000)."], "quench_ps": 14.4, "partly_crystallised": false, "density_g_cm3": 4.385, "optical_permittivity_zz": 4.244, "gap_ev": {"r2scan": 4.471, "hse06": 5.691, "dielectric_dependent_pbe0": 6.312, "dielectric_dependent_pbe0_with_vibrations": 6.181}, "cations": {"Hf": {"anions_around": 6.5, "median_bond_angstrom": 2.069}, "Sc": {"anions_around": 5.944, "median_bond_angstrom": 2.117}}, "largest_force_left_ev_angstrom": 0.057, "structure_from_learned_potential": {"lattice_angstrom": [[10.817, 0.0, 0.0], [0.0, 10.817, 0.0], [0.0, 0.0, 10.817]], "sites_fractional": [["O", 0.4239, 0.8905, 0.6901], ["O", 0.316, 0.4239, 0.981], ["Sc", 0.046, 0.6258, 0.1874], ["O", 0.6803, 0.5367, 0.459], ["Sc", 0.7985, 0.6288, 0.3238], ["Sc", 0.783, 0.9982, 0.8423], ["O", 0.3971, 0.3672, 0.7113], ["Sc", 0.73, 0.2835, 0.843], ["O", 0.9487, 0.5281, 0.3289], ["O", 0.6057, 0.2812, 0.2359], ["Sc", 0.9747, 0.4305, 0.8793], ["O", 0.5653, 0.467, 0.968], ["Sc", 0.6838, 0.8353, 0.105], ["O", 0.7662, 0.7429, 0.5246], ["O", 0.6169, 0.7038, 0.9967], ["Sc", 0.4082, 0.2165, 0.3554], ["Sc", 0.4951, 0.0451, 0.9923], ["Sc", 0.4135, 0.9599, 0.5252], ["O", 0.4743, 0.7401, 0.2072], ["Sc", 0.8044, 0.6895, 0.7016], ["O", 0.6146, 0.941, 0.8931], ["Sc", 0.7782, 0.4326, 0.5874], ["Sc", 0.5681, 0.4552, 0.3252], ["Hf", 0.1425, 0.8665, 0.4331], ["O", 0.6049, 0.2089, 0.9917], ["O", 0.4348, 0.5715, 0.4078], ["O", 0.9124, 0.5529, 0.6304], ["O", 0.0291, 0.2366, 0.5136], ["O", 0.4204, 0.5986, 0.6383], ["O", 0.5037, 0.3305, 0.4729], ["Sc", 0.5045, 0.8022, 0.8284], ["O", 0.8458, 0.1421, 0.9435], ["O", 0.7934, 0.0464, 0.4887], ["Sc", 0.2139, 0.5981, 0.9163], ["O", 0.1748, 0.1792, 0.7412], ["O", 0.6411, 0.3965, 0.7131], ["O", 0.8663, 0.656, 0.1157], ["O", 0.1476, 0.9668, 0.866], ["O", 0.7693, 0.2846, 0.4884], ["O", 0.8197, 0.3754, 0.0002], ["Sc", 0.088, 0.4028, 0.3866], ["Sc", 0.933, 0.9542, 0.1728], ["Sc", 0.5313, 0.2474, 0.6396], ["Hf", 0.4613, 0.6161, 0.0633], ["O", 0.1011, 0.7209, 0.8242], ["O", 0.8817, 0.3234, 0.7409], ["O", 0.3891, 0.1264, 0.6186], ["Sc", 0.8735, 0.1691, 0.6057], ["O", 0.9469, 0.0513, 0.736], ["Sc", 0.0382, 0.1244, 0.8961], ["Sc", 0.7006, 0.163, 0.367], ["O", 0.3731, 0.1641, 0.9], ["O", 0.1441, 0.4752, 0.7836], ["O", 0.5709, 0.9741, 0.1473], ["O", 0.4013, 0.6452, 0.8821], ["O", 0.2627, 0.3078, 0.4517], ["O", 0.3225, 0.8319, 0.4071], ["O", 0.3284, 0.2326, 0.1786], ["Sc", 0.1795, 0.3785, 0.1112], ["Sc", 0.5564, 0.6722, 0.5335], ["O", 0.8745, 0.8331, 0.7885], ["O", 0.1327, 0.7258, 0.3183], ["O", 0.0882, 0.2725, 0.2397], ["Hf", 0.1919, 0.1661, 0.5554], ["O", 0.5269, 0.0725, 0.3909], ["O", 0.1743, 0.5228, 0.5128], ["Sc", 0.261, 0.314, 0.8351], ["O", 0.3022, 0.9718, 0.1649], ["Sc", 0.758, 0.2219, 0.0983], ["Sc", 0.5052, 0.517, 0.7807], ["O", 0.1863, 0.4998, 0.2524], ["Sc", 0.3068, 0.6506, 0.2938], ["O", 0.0966, 0.2908, 0.9516], ["O", 0.273, 0.0781, 0.3935], ["O", 0.3761, 0.909, 0.9276], ["O", 0.6217, 0.6749, 0.7255], ["Sc", 0.7274, 0.8891, 0.4351], ["O", 0.055, 0.9848, 0.3192], ["O", 0.0729, 0.0521, 0.0796], ["Sc", 0.7416, 0.5454, 0.0283], ["O", 0.5492, 0.8426, 0.4511], ["Sc", 0.3496, 0.4615, 0.5379], ["O", 0.276, 0.6826, 0.0843], ["O", 0.0735, 0.5253, 0.0246], ["O", 0.8125, 0.1038, 0.2261], ["O", 0.0534, 0.7763, 0.5709], ["O", 0.0522, 0.8042, 0.0911], ["Sc", 0.4481, 0.9094, 0.2694], ["Sc", 0.3103, 0.0259, 0.7816], ["Sc", 0.213, 0.8812, 0.0306], ["Sc", 0.0513, 0.8888, 0.7223], ["O", 0.8333, 0.9, 0.0179], ["Hf", 0.1752, 0.1085, 0.2262], ["O", 0.7888, 0.8285, 0.2704], ["O", 0.8533, 0.5907, 0.8734], ["O", 0.689, 0.1454, 0.7241], ["O", 0.6775, 0.549, 0.2096], ["Sc", 0.9368, 0.7438, 0.9557], ["Sc", 0.0864, 0.6025, 0.6473], ["O", 0.1862, 0.975, 0.5972], ["Sc", 0.4689, 0.3283, 0.0677], ["O", 0.4373, 0.4754, 0.1859]]}, "structure_after_r2scan": {"lattice_angstrom": [[10.668, 0.346, -0.009], [0.346, 10.997, 0.255], [-0.009, 0.255, 10.747]], "sites_fractional": [["O", 0.4309, 0.8884, 0.685], ["O", 0.315, 0.4161, 0.9781], ["Sc", 0.0387, 0.6307, 0.1889], ["O", 0.6686, 0.5548, 0.4701], ["Sc", 0.7907, 0.641, 0.3437], ["Sc", 0.7823, 0.0015, 0.8431], ["O", 0.3967, 0.3631, 0.7136], ["Sc", 0.7285, 0.285, 0.8477], ["O", 0.9434, 0.5351, 0.3335], ["O", 0.6113, 0.2895, 0.2366], ["Sc", 0.9704, 0.4357, 0.869], ["O", 0.5681, 0.4707, 0.9734], ["Sc", 0.7024, 0.8251, 0.1022], ["O", 0.7932, 0.7523, 0.5123], ["O", 0.6159, 0.7078, 0.9948], ["Sc", 0.4135, 0.2204, 0.3552], ["Sc", 0.4923, 0.0394, 0.9993], ["Sc", 0.4275, 0.9712, 0.5197], ["O", 0.4596, 0.7254, 0.2111], ["Sc", 0.796, 0.6959, 0.6935], ["O", 0.6131, 0.9447, 0.8901], ["Sc", 0.7735, 0.4382, 0.595], ["Sc", 0.5726, 0.4612, 0.3325], ["Hf", 0.1532, 0.8578, 0.4359], ["O", 0.6004, 0.2067, 0.9973], ["O", 0.4259, 0.5671, 0.412], ["O", 0.9095, 0.5514, 0.6404], ["O", 0.026, 0.2433, 0.5104], ["O", 0.3898, 0.5957, 0.64], ["O", 0.5007, 0.3345, 0.4731], ["Sc", 0.5124, 0.8019, 0.8334], ["O", 0.8455, 0.142, 0.946], ["O", 0.8075, 0.0505, 0.4954], ["Sc", 0.214, 0.5934, 0.914], ["O", 0.1708, 0.1807, 0.7383], ["O", 0.635, 0.3967, 0.7145], ["O", 0.8568, 0.6674, 0.1074], ["O", 0.1488, 0.9619, 0.8629], ["O", 0.7636, 0.2964, 0.4924], ["O", 0.8191, 0.3742, 0.9994], ["Sc", 0.0825, 0.3977, 0.3861], ["Sc", 0.9403, 0.9527, 0.1691], ["Sc", 0.5326, 0.2437, 0.6404], ["Hf", 0.4652, 0.6172, 0.0613], ["O", 0.0973, 0.721, 0.824], ["O", 0.8805, 0.323, 0.743], ["O", 0.389, 0.1268, 0.6207], ["Sc", 0.8749, 0.173, 0.6082], ["O", 0.9467, 0.052, 0.7415], ["Sc", 0.0376, 0.1267, 0.8936], ["Sc", 0.711, 0.1729, 0.3744], ["O", 0.3674, 0.1509, 0.8952], ["O", 0.1436, 0.4758, 0.7833], ["O", 0.5749, 0.9552, 0.1552], ["O", 0.4008, 0.6483, 0.8806], ["O", 0.2617, 0.3045, 0.4491], ["O", 0.3373, 0.8256, 0.4314], ["O", 0.3361, 0.2301, 0.1752], ["Sc", 0.171, 0.3754, 0.1058], ["Sc", 0.5112, 0.6834, 0.5299], ["O", 0.866, 0.8352, 0.779], ["O", 0.1408, 0.7257, 0.316], ["O", 0.0893, 0.269, 0.2385], ["Hf", 0.192, 0.1634, 0.5536], ["O", 0.5493, 0.0895, 0.415], ["O", 0.1633, 0.5129, 0.5071], ["Sc", 0.2596, 0.3071, 0.8349], ["O", 0.3065, 0.9663, 0.1611], ["Sc", 0.7593, 0.2196, 0.0996], ["Sc", 0.4962, 0.5177, 0.7783], ["O", 0.1769, 0.4931, 0.2457], ["Sc", 0.3011, 0.626, 0.2797], ["O", 0.0942, 0.2909, 0.9499], ["O", 0.2909, 0.078, 0.3902], ["O", 0.3812, 0.9028, 0.9318], ["O", 0.6088, 0.6713, 0.7108], ["Sc", 0.7392, 0.9028, 0.4276], ["O", 0.0676, 0.9838, 0.3167], ["O", 0.078, 0.0503, 0.0767], ["Sc", 0.7452, 0.5455, 0.0324], ["O", 0.5619, 0.8485, 0.4385], ["Sc", 0.3428, 0.4528, 0.5396], ["O", 0.2716, 0.6752, 0.0788], ["O", 0.0652, 0.5313, 0.0213], ["O", 0.8151, 0.0988, 0.2303], ["O", 0.0618, 0.776, 0.5731], ["O", 0.0502, 0.8028, 0.0887], ["Sc", 0.4482, 0.886, 0.2696], ["Sc", 0.3121, 0.0206, 0.7806], ["Sc", 0.2135, 0.8768, 0.0309], ["Sc", 0.0511, 0.8889, 0.7204], ["O", 0.8381, 0.9047, 0.0121], ["Hf", 0.1816, 0.1039, 0.2235], ["O", 0.806, 0.8307, 0.2695], ["O", 0.8473, 0.5958, 0.8726], ["O", 0.6919, 0.1518, 0.7273], ["O", 0.6768, 0.5598, 0.2158], ["Sc", 0.938, 0.7409, 0.9469], ["Sc", 0.0849, 0.6003, 0.6415], ["O", 0.179, 0.9784, 0.5921], ["Sc", 0.4733, 0.3328, 0.0771], ["O", 0.4339, 0.479, 0.1916]]}, "run_times": ["r²SCAN and HSE06 on the channel's crystal in our DFT code (8 atoms): 28 s on 16 vCPUs (AMD EPYC).", "melt and quench of the insulator on the channel with PET-MAD, 10 runs (248 atoms): 587 to 1,002 s each on 16 vCPUs (AMD EPYC, Intel Xeon).", "r²SCAN relaxation of the stack in our DFT code, 10 runs (248 atoms): 270 to 643 s each on 16 vCPUs (AMD EPYC, Intel Xeon).", "melt, quench and vibrations of the glass with PET-MAD, on its energy's gradient, 6 runs (102 atoms): 3,216 to 3,422 s each on 4 vCPUs (AMD EPYC).", "r²SCAN relaxation of the glass in our DFT code, 6 runs (102 atoms): 99 to 364 s each on 16 vCPUs (AMD EPYC, Intel Xeon).", "levels of the glass in our DFT code, once with HSE06 and twice with dielectric-dependent PBE0, 6 runs (102 atoms): 212 to 529 s each on 16 vCPUs (AMD EPYC, Intel Xeon)."]}